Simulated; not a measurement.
{"formula": "Cu2InGaS4", "space_group": "I-4", "property": "barrier to an ion's migration", "of": {"ion": "Cu", "charge": 1, "mechanism": "interstitial", "path": "the easiest"}, "method": {"name": "r²SCAN in a supercell, on paths from nudged elastic bands in the learned potential PET-MAD", "program": "The DFT code, with UPET 0.3.1 and ASE 3.30 for the paths", "known_error": "For insulators' own interstitials we have compared only four barriers with measurements, and plain r²SCAN was 0.2 to 0.4 eV too low for F in three fluorites, and 0.06 for Ag in AgBr."}, "notes": ["The barrier is the least energy, above the lowest form of one isolated interstitial, at which the hops that were found join into an endless path. The energy to make the interstitial, its binding to other defects, and zero-point motion are left out.", "The supercell has 64 atoms and repeats every 10.8 Å, with the crystal's lattice held. The interstitial is made by adding Cu⁺, against a uniform background charge, so no polaron goes with it.", "The potential's own figures, the hops' lengths, the neighbours at the saddle and the size corrections come from structures that the learned potential PET-MAD relaxed and DFT didn't. The potential was trained on r²SCAN, and has no notion of charge.", "Each energy has its own size correction, for the strain between the defect and its periodic copies, which the potential finds in a cell of 320 atoms.", "An element's sites are numbered in the order in which the structure lists them.", "The search follows a limited number of forms and hops, and can miss a lower path.", "Fixed settings of the search for hops, unless a run says otherwise: BFGS relaxes the defect's forms to 0.015 eV/Å or for 150 steps, whichever comes first. Each hop is first relaxed halfway along, in up to 5 of the roomiest ways past the atoms in between. Only hops that may bear on a barrier, and a few more, get a band, by one of those ways. Another way gets one only if its middle lies below that band's top, so a lower way can be missed. A band starts with 5 to 9 images between its ends, and has springs of 1 eV/Å² and the improved tangent. FIRE moves it to 0.3 eV/Å or for 25 steps, and then, with its top image climbing and looser limits for the others, to 0.04 eV/Å or for 80 steps. A band that passes a resting place is split there. A top image that hasn't settled is then moved on its own, by BFGS. A hop is given up if its ends relax to other places, if over 0.12 eV/Å is left on its top image, or if an atom jumps over 2.2 Å between images. In a larger cell BFGS relaxes each form and saddle to 0.01 eV/Å or for 110 steps, with a saddle kept from moving along its unstable mode, or along its band if none is found. It counts as lost there if its fastest atom's distance to one of its 4 nearest neighbours changes by over 0.3 Å. Any band still running 120 minutes into the search is stopped, and so is any relaxation at 180 minutes.", "Fixed settings of the denser bands in PET-MAD: up to 12 hops that still have no saddle, and may decide the easiest path or the barrier that was asked for, get such bands from two starts, and keep the lower. Those have 7 to 35 images between their ends, whatever number the run has set, and springs of 5 eV/Å². FIRE moves them whole for up to 250 steps, and only then do their top images climb, by BFGS. They are given up 220 minutes into the search, and in this potential the search's other two limits on time are 180 minutes longer than usual.", "Fixed settings of DFT's correction of a hop: it takes up to 10 quasi-Newton steps, which start from the potential's force constants and move no atom over 0.2 Å. They end once the next is predicted to change the energy by under 0.02 eV, or 0.06 after the last that is allowed, and that change is added. A saddle whose first forces reach 0.15 eV/Å (rms) is also tested by a step off it, if any step is left.", "The remaining notes are on the crystal's structure and ground state.", "r²SCAN puts Cu's and Ag's filled d levels too high, so such a compound's gap is typically 0.6 to 1.1 eV too narrow, and can close."], "caution": "Some of these results are doubtful; see the notes after them.", "values": {"barrier_eV": 0.08, "path_crosses_the_crystal": "along a, or along a like direction in a separate row", "hops_calculated_in_DFT": [{"between": "form D and form C", "length_Å": 1.16, "saddle_above_the_lowest_form_eV": 0.04}, {"between": "form A and form C", "length_Å": 1.02, "saddle_above_the_lowest_form_eV": 0.08}], "energy_above_the_lowest_form_eV": {"form D": 0.0, "form B": 0.02, "form C": 0.02, "form A": 0.03}, "neighbours_of_the_moving_ion": {"at_the_limiting_saddle": "3 S at 2.22 to 2.30 Å and 1 Ga at 2.63 Å", "nearest_other_atom_there": "Cu at 2.49 Å", "nearest_S_there_had_they_not_moved": "2.03 to 2.20 Å"}, "size_correction_in_the_barrier_eV": 0.03, "by_the_learned_potential_alone": {"barrier_eV": 0.09, "energies_along_the_limiting_hop_without_size_correction_eV": [0.0, 0.02, 0.05, 0.08, 0.09, 0.06, 0.04], "limiting_hop_bows_by_Å": 0.1}}, "structure": {"cell": {"a": 5.416, "c": 10.839}, "sites": [["Cu", "2a", 0, 0, 0], ["Cu", "2c", 0, 0.5, 0.25], ["In", "2b", 0, 0, 0.5], ["Ga", "2d", 0, 0.5, 0.75], ["S", "8g", 0.2342, 0.2363, 0.8685]], "relaxed_in": "r²SCAN", "starting_structure": "a calculated one from the Open Quantum Materials Database"}, "ground_state": {"method": "r²SCAN", "program": "dft", "energy_above_hull_meV_per_atom": 4, "magnetic_order": "none"}, "notes_on_the_results": {"notes": ["As the potential relaxes it, without DFT, the interstitial can rest in several forms. Form A is at (0.00, 0.00, 0.25), with 4 S at 2.35 to 2.39 Å, 1 In at 2.83 Å, 2 Ga at 2.84 Å and 3 Cu at 2.65 to 2.70 Å. Form B, which is 0.03 eV higher, is at (0.00, 0.50, 0.00), with 4 S at 2.40 to 2.43 Å, 1 Ga at 2.82 Å, 2 In at 2.90 Å and 3 Cu at 2.60 to 2.65 Å. Form C, which is 0.03 eV higher, is at (0.34, 0.56, 0.29), with 3 S at 2.16 to 2.51 Å, 1 Ga at 2.73 Å and 2 Cu at 2.45 to 2.54 Å. Form D, which is 0.05 eV higher, is a pair of Cu atoms 2.40 Å apart, in place of one on a site of Cu2.", "The potential's figures are counted from its own lowest form, which it puts 0.05 eV below the one that is lowest in r²SCAN.", "For the lowest interstitial, the limiting saddle, 2 of the other forms and the other saddle, DFT's energy is that of a structure which the potential relaxed and DFT didn't, since DFT's forces on it were already small.", "On the potential's interstitial and saddle, r²SCAN found forces of 0.03 eV/Å (rms), for which the change from relaxing, under 0.02 eV, was only estimated.", "Of 40 candidate hops, the potential has a finished band for 33. The search dropped 2 of the 40 beforehand, for lying over about 5 eV halfway or for sliding to another resting place. With no correction for the cell's size, it has the limiting hop's top at 0.09 eV. The lowest hops that this calculation left to the potential are one from form D to form B, in which 2 atoms move together, by 3.03 and 1.25 Å, with its top at 0.23 eV; one from form B to form A, in which 2 atoms move together, by 2.75 and 2.71 Å, at 0.23 eV; one from form B to form C, in which 2 atoms move together, by 2.69 and 1.94 Å, at 0.23 eV. Those with no finished band include one from form D to form C, in which 3 atoms move, by 2.94, 2.45 and 1.16 Å, whose roughly relaxed middle lies at 0.24 eV.", "Joining hops into one network in all three directions takes 0.24 eV without a size correction, by a calculation that rests partly on structures which only the potential relaxed.", "In the supercell the potential has 0.09 eV for the saddle that limits its own easiest path, and on the same structures, with no atom moved, a second potential, PET-OMat, has 0.07 eV."]}, "run_times": {"this_property": ["The learned potential PET-MAD, relaxations and nudged elastic bands for an interstitial's hops, then single points of the smaller cell in PET-OMat (65 atoms, at least 33 paths, minima and saddles relaxed again with 321 atoms): 30 min on 16 vCPUs (AMD EPYC).", "The learned potential PET-MAD, finite-difference Hessian to precondition DFT's steps, 6 runs (65 atoms): 78 to 93 s each on 4 vCPUs (AMD EPYC), summing to 8.6 min.", "r²SCAN single point, 7 runs (65 atoms, 9 k-points, charged cell): 23 to 29 s each on 16 vCPUs (AMD EPYC), summing to 3.0 min.", "Together these used 9.3 vCPU-hours."]}}